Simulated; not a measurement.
{"formula": "Hf6NbAl5", "space_group": "Cmmm", "property": "optical response and colour of a metal", "method": {"name": "r²SCAN", "program": "dft", "known_error": "In our tests on 21 metals, its reflectance near 633 nm missed the measured one by 4 percentage points in the median, but by 19 to 28 in copper, TiN and AuAl₂, and in an earlier test by 38 in VN."}, "notes": ["The spectrum is that of independent particles, without local fields or spin–orbit coupling. The free electrons' damping isn't calculated, but taken as 0.1 eV. The transitions between bands are smeared by 0.1 eV, and their lifetimes, which would smooth peaks and dips, are left out.", "A reflectance is a flat surface's at normal incidence, and the colour is that of its mirror reflection in daylight. They and ε are means over polarisations. The film is free-standing and has that mean ε, and the sunlight is AM1.5G. The sphere is far smaller than the wavelength, and a value for a range is a mean over photon energy.", "The lowest plasmon is taken as the first energy at which ε₁ rises through zero with an ε₂ under 2, or under 5 if that zero is sharp. The strongest peak of energy loss can lie far higher. Over 8 eV ε₁ often grazes zero, so the plasmon can be many eV wide, and another zero could have counted. Its energy hasn't been tested against measurement."], "structure": {"cell": {"a": 4.294, "b": 13.297, "c": 7.93}, "sites": [["Hf", "4k", 0, 0, 0.2499], ["Hf", "8n", 0, 0.3324, 0.2469], ["Nb", "2b", 0.5, 0, 0], ["Al", "2c", 0.5, 0, 0.5], ["Al", "4i", 0, 0.1611, 0], ["Al", "4j", 0, 0.1692, 0.5]], "relaxed_in": "r²SCAN", "starting_structure": "a calculated one from the Alexandria database"}, "values": {"unscreened_plasma_energy_of_free_electrons_eV": 2.67, "least_unscreened_plasma_energy_over_polarisations_eV": 2.4, "polarisation_of_plasmon_and_onset": "along a", "lowest_plasmon_eV": 17.07, "interband_onset_eV": null, "reflectance_percent": {"450 nm": 56, "550 nm": 55, "633 nm": 57, "650 nm": 58}, "permittivity_at_633_nm": {"ε1": -0.16, "ε2": 25}, "interband_ε2": {"0.5 eV": 73, "0.75 eV": 49, "1 eV": 43, "1.25 eV": 38, "1.5 eV": 28, "2 eV": 24, "3 eV": 16, "5 eV": 9.2}, "plasmonic_quality_−ε1/ε2_at_633_nm": 0.01, "colour_CIELAB": {"L*": 79, "a*": 2, "b*": 0, "C*": 2}, "sunlight_absorbed_by_an_opaque_piece_percent": 41, "daylight_through_a_10_nm_film_percent": 19, "width_of_hyperbolic_range_eV": 0.0, "absorption_of_a_small_sphere_in_water_um2_per_um3": {"400 to 700 nm": 13, "700 to 1350 nm": 4.2}, "mean_interband_ε2_from_800_to_2500_nm": 44}, "ground_state": {"method": "r²SCAN", "program": "dft", "energy_above_hull_meV_per_atom": 107, "magnetic_order": "none"}, "notes_on_the_results": {"notes": ["The free electrons' plasma energy is 2.67 eV (2.9 along a, 2.7 along b and 2.4 along c). The plasmon is given for light polarised along a, where the crystal conducts best. That polarisation's ε₁ first rises through zero at 0.58 eV, but with an ε₂ of 70 that is too damped to count as a plasmon. The lowest zero that is sharp, or has little loss, is the plasmon at 17.07 eV.", "For light polarised along a, the ε₂ of the transitions between bands is already over 1 at 0.3 eV, the lowest energy that is looked at, so no onset is given. A clear window, in which it stays under 1 just above the plasmon, is looked for only where the plasmon lies under 5 eV.", "At 633 nm, by axis, ε is 1.8 + 23i along a, −1.9 + 25i along b and −0.35 + 27i along c. Depending on the polarisation, it reflects 55% along a, 59% along b and 59% along c, a contrast of 4 points.", "The absorption of a small sphere of it in water has no strong, clear peak between 0.5 and 5 eV, but rises to 56 μm² per μm³ by 5 eV. The sphere's plasmon needs ε₁ near −3.5 and a small ε₂.", "From 1.11 eV to 1.60 eV, ε₁ is negative for one polarisation and positive for another, and that is the widest of several such stretches. But to count as hyperbolic it has to be larger in size than ε₂ in both, and no such range is 0.05 eV wide. Within that stretch it comes nearest at 1.37 eV, where ε is −4.5 + 33i along a, −2.6 + 36i along b and 4.1 + 30i along c."]}, "run_times": {"this_property": ["r²SCAN single point with independent-particle optics (12 atoms, 300 k-points, 194 bands, k·p interpolation between the k-points): 4.8 min on 4 vCPUs (Intel Xeon)."]}}